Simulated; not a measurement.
{"formula": "TiNbMnRu", "space_group": "P4mm", "property": "plasma frequency and Fermi velocity", "method": {"name": "r²SCAN", "program": "The DFT code and BoltzTraP2 26.3.1", "known_error": "In our tests on 28 metals, its plasma frequencies missed the measured ones by 13% in the median and were mostly too high, most of all in the magnets Fe and FeSn, at 1.7 and 2.6 times the measured."}, "notes": ["BoltzTraP2 interpolated the bands from 2024 irreducible k-points. The sums over the Fermi surface are at 300 K, without spin–orbit coupling. The plasma frequency is Drude's, unscreened. All electrons are taken to have one mean free path λ, which isn't calculated. Correlations that make electrons heavier are left out."], "structure": {"cell": {"a": 3.062, "c": 6.126}, "sites": [["Ti", "1a", 0, 0, 0], ["Nb", "1a", 0, 0, 0.4813], ["Mn", "1b", 0.5, 0.5, 0.241], ["Ru", "1b", 0.5, 0.5, 0.7477]], "relaxed_in": "r²SCAN", "starting_structure": "a calculated one from the Alexandria database"}, "values": {"plasma_frequency_eV": 3.95, "rms_fermi_velocity_1e5_m_per_s": 5.53, "resistivity_times_mean_free_path_1e-16_ohm_m2": 19.3, "lowest_plasma_frequency_eV": 3.53, "highest_plasma_frequency_eV": 4.15, "resistivity_times_mean_free_path_along_best_axis_1e-16_ohm_m2": 17.9, "resistivity_times_mean_free_path_along_worst_axis_1e-16_ohm_m2": 22.9}, "ground_state": {"method": "r²SCAN", "program": "dft", "energy_above_hull_meV_per_atom": 70, "magnetic_order": "none"}, "notes_on_the_results": {"notes": ["The plasma frequency is 4.15 eV in the ab plane and 3.53 along c, with a root mean square of 3.95. On their own k-mesh, these sums have 0.28 states per eV and atom at the Fermi level.", "The resistivity times λ is 17.9 × 10⁻¹⁶ Ω m² in the ab plane and 22.9 along c, with a harmonic mean of 19.3."]}, "run_times": {"this_property": ["r²SCAN single point with band energies, 6 runs (4 atoms, 810 k-points): from 11 s (bands at 312 k-points) to 25 s (bands at 792 k-points) on 4 vCPUs (AMD EPYC), summing to 1.7 min.", "r²SCAN single point with band energies (4 atoms, 810 k-points, bands at 2,024 k-points): 14 s on 16 vCPUs (AMD EPYC).", "BoltzTraP2, band interpolation and Boltzmann transport, 4 runs (4 atoms, 3 bands): from 4 s (126 irreducible k-points) to 26 s (2,024 irreducible k-points) on 4 vCPUs (Intel Xeon), summing to 44 s.", "Together these used 14 vCPU-minutes."]}}